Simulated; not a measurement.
{"material": "Y₀.₅Bi₀.₅Al₀.₅Lu₀.₅O₃/Sr₀.₅Ca₀.₅SnO₃ on SrTiO₃(001)", "family": "junctions of perovskite oxides", "design": {"substrate": "SrTiO3", "face": "001", "first": "Y0.5Bi0.5Al0.5Lu0.5O3", "second": "Sr0.5Ca0.5SnO3"}, "junction": "Y₀.₅Bi₀.₅Al₀.₅Lu₀.₅O₃/Sr₀.₅Ca₀.₅SnO₃ on SrTiO₃(001)", "structure": "perovskite", "substrate": "SrTiO₃", "face": "(001)", "method": {"program": "dft", "version": "0.2.0 for most permittivities and relaxations of superlattices", "settings": "PAW at 520 eV. Each layer is relaxed in r²SCAN as a strained bulk crystal. Its band edges are those of a dielectric-dependent hybrid, which is PBE0 with its share of exact exchange set once to the inverse of the layer's electronic permittivity in r²SCAN. r²SCAN adds the shifts from a finer k-mesh and from spin–orbit coupling. The potentials at the atoms of an r²SCAN superlattice line up the two layers, whose middles are held while the interfaces relax, and the barriers are the mean of its two interfaces'."}, "check_against_measurements": {"summary": "The barrier for holes was compared with five measured junctions (Schafranek et al., 2011; Treske et al., 2015; Baniecki et al., 2017; Kim et al., 2019; Hoffmann et al., 2026), which are too few for a verdict. Two of the five are photoemission values that their authors think 0.3 and 0.4 eV too small, and two more junctions were left out since laboratories disagree. Its mean error was 0.58 eV in a value, more than the measured values' mean size of 0.34 eV, and 0.43 eV in a change between two junctions, which beats predicting no change (0.73 eV) only through one of the five. Two barriers calculated as 1.1 eV were measured as 0.16 and 0.30 eV, and one calculated as −0.54 eV as 0.15 eV. HSE06, which hadn't been chosen beforehand, did better on the same five, with 0.37 eV in a value and 0.16 eV in a change. The barrier for electrons did worse than predicting no change, with a mean error of 1.2 eV on six junctions, whose values were derived from valence offsets and gaps, or from tunnelling fits that their authors call underestimates (Kim et al., 2017 and 2019; Cho et al., 2021). Alloys and the gaps are unchecked.", "properties": {"barrier for holes": {"bar": "missed, with too few cases, an error in a change of 0.43 eV, against a bar of 0.35 and 0.73 for predicting no change, and an error in a value of 0.58 eV, against a bar of 0.17", "least_change_taken_as_resolved": "0.75 eV"}}, "failed": {"barrier for electrons": "an error in a change of 0.83 eV, against a bar of 0.13 and 0.27 for predicting no change"}}, "warnings": "An alloy is one small ordered cell, the interfaces are undoped, and the atoms don't vibrate. Whether a layer could be grown, or would relax its strain, separate or take another structure, is untested. Each bulk layer keeps a centre of inversion, so a ferroelectric is calculated unpolarised. The superlattice's free planes can polarise. In five junctions with a titanate, barring their moves in the plane changed the r²SCAN line-up by up to 0.05 eV. Relaxed in the DFT code's r²SCAN, eleven alloys' lattice constants lay from 0.1% below to 0.8% above the interpolated ones, so an alloy's strains can be out by that much. Two B cations in equal amounts are in rock-salt order, whose gap may be far from a random alloy's. The layers share an AO plane at one interface and a BO₂ plane at the other, and the barriers are the mean of the two. Those planes leave no charge even where the cations' valences differ, so any electron gas is left out.", "definitions": "The barrier for electrons is the second layer's conduction edge less the first's, and that for holes is the first's valence edge less the second's. Of the four methods, the last is the result, and the only one that the check against measurements speaks of. The substrate only sets the lattice in the plane. Strain is positive under tension, against a lattice that in an alloy is interpolated linearly between calculated ones.", "barriers_from_the_first_layer_into_the_second_eV": {"r²SCAN": {"electrons": -1.741, "holes": 1.376}, "HSE06": {"electrons": -1.781, "holes": 1.668}, "dielectric-dependent hybrid": {"electrons": -1.655, "holes": 1.961}, "that hybrid with spin–orbit coupling": {"electrons": -0.998, "holes": 1.968}}, "calculated_alignment": "staggered (type II)", "layers": [{"material": "Y₀.₅Bi₀.₅Al₀.₅Lu₀.₅O₃", "is_an_ordered_model_of_an_alloy": true, "strains_along_the_cell_vectors_in_the_plane_percent": [-0.59, -0.59], "principal_strains_in_the_plane_percent": [-0.59, -0.59], "strain_along_the_growth_percent": 0.84, "mean_bonds_A": {"Al–O": 1.932, "Lu–O": 2.191}, "mean_B_O_B_angles_degrees": {"in the plane": 144.6, "across the plane": 143.9}, "electronic_permittivity_r2scan": 4.91, "share_of_exact_exchange": 0.204, "orbitals_of_the_edges_r2scan": {"valence": {"O 2p": 0.78, "Lu 4f": 0.016, "Y 4d": 0.018, "Bi 6s": 0.167, "Bi 6p": 0.011}, "conduction": {"O 2s": 0.087, "O 2p": 0.162, "Al 3p": 0.025, "Lu 6s": 0.013, "Lu 5d": 0.115, "Y 5s": 0.01, "Y 4d": 0.101, "Bi 6p": 0.477}}, "gap_eV": {"r²SCAN": 3.617, "HSE06": 4.318, "dielectric-dependent hybrid": 4.69, "that hybrid with spin–orbit coupling": 4.029}, "structure_before_relaxing_A": {"symbols": ["O", "O", "O", "O", "O", "O", "O", "O", "O", "O", "O", "O", "Al", "Lu", "Lu", "Al", "Y", "Bi", "Y", "Bi"], "cell": [[5.524, 0.0, 0.0], [0.0, 5.524, 0.0], [0.0, 0.0, 7.887136]], "positions": [[1.2429, 1.5191, -0.197173], [4.0049, 1.2429, 0.197173], [1.5191, 4.2811, -0.197173], [4.2811, 4.0049, 0.197173], [0.276208, 0.0, 1.971784], [2.485792, 2.762, 1.971784], [1.2429, 1.5191, 4.140741], [4.0049, 1.2429, 3.746395], [1.5191, 4.2811, 4.140741], [4.2811, 4.0049, 3.746395], [-0.276208, 0.0, 5.915352], [3.038208, 2.762, 5.915352], [0.0, 0.0, 0.0], [2.762, 2.762, 0.0], [0.0, 0.0, 3.943568], [2.762, 2.762, 3.943568], [2.762, 0.0, 1.971784], [0.0, 2.762, 1.971784], [2.762, 0.0, 5.915352], [0.0, 2.762, 5.915352]]}, "structure_after_relaxing_A": {"symbols": ["O", "O", "O", "O", "O", "O", "O", "O", "O", "O", "O", "O", "Al", "Lu", "Lu", "Al", "Y", "Bi", "Y", "Bi"], "cell": [[5.524, 0.0, 0.0], [0.0, 5.524, 0.0], [0.146483, 0.137186, 7.925002]], "positions": [[1.153006, 1.683944, 7.450228], [3.970453, 1.02402, 0.499385], [1.70003, 4.637165, 7.425617], [4.517476, 3.977242, 0.474773], [0.694251, 0.145395, 1.842485], [2.232779, 3.038755, 2.113376], [1.31882, 1.788896, 4.456555], [3.760745, 1.195625, 3.550687], [1.909738, 4.46556, 4.374314], [4.351663, 3.87229, 3.468447], [4.976232, -0.00821, 6.082517], [3.437704, 2.62243, 5.811625], [-0.0, -0.0, 0.0], [2.762, 2.762, -0.0], [0.073241, 0.068593, 3.962501], [2.835241, 2.830593, 3.962501], [2.879575, -0.247459, 2.045083], [-0.051771, 2.582899, 1.955981], [2.790908, 0.384645, 5.879918], [0.198254, 3.078287, 5.96902]]}}, {"material": "Sr₀.₅Ca₀.₅SnO₃", "is_an_ordered_model_of_an_alloy": true, "strains_along_the_cell_vectors_in_the_plane_percent": [-2.37, -2.37], "principal_strains_in_the_plane_percent": [-2.37, -2.37], "strain_along_the_growth_percent": 2.28, "mean_bonds_A": {"Sn–O": 2.047}, "mean_B_O_B_angles_degrees": {"in the plane": 149.7, "across the plane": 155.8}, "electronic_permittivity_r2scan": 3.9, "share_of_exact_exchange": 0.256, "orbitals_of_the_edges_r2scan": {"valence": {"O 2p": 0.991}, "conduction": {"O 2s": 0.253, "O 2p": 0.2, "Sn 5s": 0.42, "Sr 5s": 0.06, "Ca 4s": 0.059}}, "gap_eV": {"r²SCAN": 3.253, "HSE06": 4.205, "dielectric-dependent hybrid": 4.995, "that hybrid with spin–orbit coupling": 4.999}, "structure_before_relaxing_A": {"symbols": ["O", "O", "O", "O", "O", "O", "O", "O", "O", "O", "O", "O", "Sn", "Sn", "Sn", "Sn", "Sr", "Ca", "Sr", "Ca"], "cell": [[5.524, 0.0, 0.0], [0.0, 5.524, 0.0], [0.0, 0.0, 8.116893]], "positions": [[1.2429, 1.5191, -0.202938], [4.0049, 1.2429, 0.202938], [1.5191, 4.2811, -0.202938], [4.2811, 4.0049, 0.202938], [0.276179, 0.0, 2.029223], [2.485821, 2.762, 2.029223], [1.2429, 1.5191, 4.261385], [4.0049, 1.2429, 3.855509], [1.5191, 4.2811, 4.261385], [4.2811, 4.0049, 3.855509], [-0.276179, 0.0, 6.08767], [3.038179, 2.762, 6.08767], [0.0, 0.0, 0.0], [2.762, 2.762, 0.0], [0.0, 0.0, 4.058447], [2.762, 2.762, 4.058447], [2.762, 0.0, 2.029223], [0.0, 2.762, 2.029223], [2.762, 0.0, 6.08767], [0.0, 2.762, 6.08767]]}, "structure_after_relaxing_A": {"symbols": ["O", "O", "O", "O", "O", "O", "O", "O", "O", "O", "O", "O", "Sn", "Sn", "Sn", "Sn", "Sr", "Ca", "Sr", "Ca"], "cell": [[5.524, 0.0, 0.0], [0.0, 5.524, 0.0], [0.0, 0.0, 8.183198]], "positions": [[1.078487, 1.681029, 7.777971], [3.851863, 1.094575, 0.235888], [1.672137, 4.429425, 7.94731], [4.445513, 3.842971, 0.405227], [0.345582, 0.229112, 2.045799], [2.300622, 2.757235, 2.045799], [1.078487, 1.681029, 4.496825], [3.851863, 1.094575, 3.855711], [1.672137, 4.429425, 4.327487], [4.445513, 3.842971, 3.686372], [5.178418, -0.229112, 6.137398], [3.223378, 2.766765, 6.137398], [0.0, 0.0, -0.0], [2.762, 2.762, -0.0], [0.0, 0.0, 4.091599], [2.762, 2.762, 4.091599], [2.805162, -0.191471, 2.045799], [-0.01867, 2.559614, 2.045799], [2.718838, 0.191471, 6.137398], [0.01867, 2.964386, 6.137398]]}}], "superlattice": {"thicknesses_A": {"Sr₀.₅Ca₀.₅SnO₃": 22.5, "Y₀.₅Bi₀.₅Al₀.₅Lu₀.₅O₃": 25.8}, "atoms_held": [1, 3, 6, 8, 11, 14, 17, 20, 23, 26, 29, 31, 34, 36, 39, 42, 45, 48, 51, 53, 56, 59, 63, 66, 70, 73, 76, 79, 82, 85, 89, 92, 95, 98, 102, 105, 108, 111, 115, 118], "structure_before_relaxing_A": {"symbols": ["O", "O", "O", "O", "O", "O", "O", "O", "O", "O", "O", "O", "O", "O", "O", "O", "O", "O", "O", "O", "O", "O", "O", "O", "O", "O", "O", "O", "O", "O", "O", "O", "O", "Sn", "Sn", "Sn", "Sn", "Sn", "Sn", "Sn", "Sn", "Sn", "Sn", "Sn", "Sr", "Sr", "Sr", "Ca", "Ca", "Ca", "Sr", "Sr", "Ca", "Ca", "Ca", "O", "O", "O", "O", "O", "O", "O", "O", "O", "O", "O", "O", "O", "O", "O", "O", "O", "O", "O", "O", "O", "O", "O", "O", "O", "O", "O", "O", "O", "O", "O", "O", "O", "O", "O", "O", "O", "O", "O", "Al", "Al", "Al", "Lu", "Lu", "Lu", "Lu", "Lu", "Lu", "Lu", "Al", "Al", "Al", "Y", "Y", "Y", "Bi", "Bi", "Bi", "Y", "Y", "Y", "Y", "Bi", "Bi", "Bi"], "cell": [[5.524, 0.0, 0.0], [0.0, 5.524, 0.0], [0.47607, 0.445854, 48.260051]], "positions": [[1.554557, 2.126884, 47.854824], [1.078487, 1.681029, 7.777971], [1.078487, 1.681029, 15.961169], [3.851863, 1.094575, 8.419086], [3.851863, 1.094575, 16.602284], [2.148207, 4.87528, 48.024163], [1.672137, 4.429425, 7.94731], [1.672137, 4.429425, 16.130508], [4.445513, 3.842971, 8.588425], [4.445513, 3.842971, 16.771623], [0.345582, 0.229112, 2.045799], [0.345582, 0.229112, 10.228997], [0.345582, 0.229112, 18.412195], [2.300622, 2.757235, 2.045799], [2.300622, 2.757235, 10.228997], [2.300622, 2.757235, 18.412195], [1.078487, 1.681029, 4.496825], [1.078487, 1.681029, 12.680023], [1.078487, 1.681029, 20.863221], [3.851863, 1.094575, 3.855711], [3.851863, 1.094575, 12.038909], [3.851863, 1.094575, 20.222107], [1.672137, 4.429425, 4.327487], [1.672137, 4.429425, 12.510685], [1.672137, 4.429425, 20.693883], [4.445513, 3.842971, 3.686372], [4.445513, 3.842971, 11.86957], [4.445513, 3.842971, 20.052768], [5.178418, 5.294888, 6.137398], [5.178418, 5.294888, 14.320596], [3.223378, 2.766765, 6.137398], [3.223378, 2.766765, 14.320596], [3.223378, 2.766765, 22.503794], [0.0, 0.0, 0.0], [5.524, 5.524, 8.183198], [5.524, 5.524, 16.366396], [2.762, 2.762, 8.183198], [2.762, 2.762, 16.366396], [5.524, 5.524, 4.091599], [5.524, 5.524, 12.274797], [5.524, 5.524, 20.457995], [2.762, 2.762, 4.091599], [2.762, 2.762, 12.274797], [2.762, 2.762, 20.457995], [2.805162, 5.332529, 2.045799], [2.805162, 5.332529, 10.228997], [2.805162, 5.332529, 18.412195], [5.50533, 2.559614, 2.045799], [5.50533, 2.559614, 10.228997], [5.50533, 2.559614, 18.412195], [2.718838, 0.191471, 6.137398], [2.718838, 0.191471, 14.320596], [5.54267, 2.964386, 6.137398], [5.54267, 2.964386, 14.320596], [5.54267, 2.964386, 22.503794], [1.043144, 1.581055, 24.010271], [1.189627, 1.718241, 31.935273], [1.33611, 1.855427, 39.860275], [4.007074, 1.058317, 24.98443], [4.153557, 1.195503, 32.909432], [4.30004, 1.332689, 40.834434], [3.970453, 1.02402, 0.499385], [1.590168, 4.534276, 23.98566], [1.736651, 4.671462, 31.910662], [1.883134, 4.808648, 39.835664], [4.554097, 4.011539, 24.959818], [4.70058, 4.148725, 32.88482], [4.847063, 4.285911, 40.809822], [4.517476, 3.977242, 0.474773], [0.730872, 5.703692, 26.32753], [0.877355, 0.316878, 34.252532], [1.023838, 0.454064, 42.177534], [2.2694, 3.073052, 26.598421], [2.415883, 3.210238, 34.523423], [2.562366, 3.347424, 42.448425], [1.355441, 1.823193, 28.9416], [1.501924, 1.960379, 36.866602], [1.648407, 2.097565, 44.791604], [3.797366, 1.229922, 28.035732], [3.943849, 1.367108, 35.960734], [4.090332, 1.504294, 43.885736], [1.946359, 4.499857, 28.859359], [2.092842, 4.637043, 36.784361], [2.239325, 4.774229, 44.709363], [4.388284, 3.906587, 27.953492], [4.534767, 4.043773, 35.878494], [4.68125, 4.180959, 43.803496], [4.86637, 5.412901, 22.64256], [5.012853, 5.550087, 30.567562], [5.159336, 5.687273, 38.492564], [5.305819, 5.824459, 46.417566], [3.474325, 2.656727, 30.29667], [3.620808, 2.793913, 38.221672], [3.767291, 2.931099, 46.146674], [5.560621, 5.558297, 24.485045], [5.707104, 5.695483, 32.410047], [5.853587, 5.832669, 40.335049], [2.798621, 2.796297, 24.485045], [2.945104, 2.933483, 32.410047], [3.091587, 3.070669, 40.335049], [2.762, 2.762, 0.0], [5.633862, 5.62689, 28.447546], [5.780345, 5.764076, 36.372548], [5.926828, 5.901262, 44.29755], [2.871862, 2.86489, 28.447546], [3.018345, 3.002076, 36.372548], [3.164828, 3.139262, 44.29755], [2.916196, 5.310838, 26.530128], [3.062679, 5.448024, 34.45513], [3.209162, 5.58521, 42.380132], [5.50885, 2.617196, 26.441026], [5.655333, 2.754382, 34.366028], [5.801816, 2.891568, 42.29103], [2.681046, 0.281756, 22.439961], [2.827529, 0.418942, 30.364963], [2.974012, 0.556128, 38.289965], [3.120495, 0.693314, 46.214967], [5.758875, 3.112584, 30.454065], [0.381358, 3.24977, 38.379067], [0.527841, 3.386956, 46.304069]]}, "structure_after_relaxing_A": {"symbols": ["O", "O", "O", "O", "O", "O", "O", "O", "O", "O", "O", "O", "O", "O", "O", "O", "O", "O", "O", "O", "O", "O", "O", "O", "O", "O", "O", "O", "O", "O", "O", "O", "O", "Sn", "Sn", "Sn", "Sn", "Sn", "Sn", "Sn", "Sn", "Sn", "Sn", "Sn", "Sr", "Sr", "Sr", "Ca", "Ca", "Ca", "Sr", "Sr", "Ca", "Ca", "Ca", "O", "O", "O", "O", "O", "O", "O", "O", "O", "O", "O", "O", "O", "O", "O", "O", "O", "O", "O", "O", "O", "O", "O", "O", "O", "O", "O", "O", "O", "O", "O", "O", "O", "O", "O", "O", "O", "O", "O", "Al", "Al", "Al", "Lu", "Lu", "Lu", "Lu", "Lu", "Lu", "Lu", "Al", "Al", "Al", "Y", "Y", "Y", "Bi", "Bi", "Bi", "Y", "Y", "Y", "Y", "Bi", "Bi", "Bi"], "cell": [[5.524, 0.0, 0.0], [0.0, 5.524, 0.0], [0.47607, 0.445854, 48.260051]], "positions": [[1.523437, 1.990235, 47.710789], [1.078487, 1.681029, 7.777971], [1.077733, 1.673443, 15.97079], [3.851863, 1.094575, 8.419086], [3.866093, 1.11268, 16.640143], [2.129477, 4.924958, 47.735452], [1.672137, 4.429425, 7.94731], [1.664384, 4.420601, 16.103751], [4.445513, 3.842971, 8.588425], [4.430616, 3.845677, 16.766239], [0.366063, 0.223696, 2.069072], [0.345582, 0.229112, 10.228997], [0.392721, 0.203072, 18.433002], [2.257763, 2.799051, 2.136604], [2.300622, 2.757235, 10.228997], [2.244284, 2.809881, 18.434309], [1.059682, 1.678745, 4.539285], [1.078487, 1.681029, 12.680023], [1.166265, 1.607877, 20.971613], [3.861939, 1.121262, 3.852712], [3.851863, 1.094575, 12.038909], [3.880096, 1.11352, 20.089148], [1.640276, 4.425666, 4.411015], [1.672137, 4.429425, 12.510685], [1.719588, 4.458881, 20.911814], [4.414267, 3.868523, 3.743707], [4.445513, 3.842971, 11.86957], [4.475242, 3.842216, 19.991728], [5.151556, 5.302203, 6.160145], [5.178418, 5.294888, 14.320596], [3.227023, 2.75607, 6.154065], [3.223378, 2.766765, 14.320596], [3.338654, 2.537451, 22.404031], [-0.047923, -0.070621, 0.021345], [5.524, 5.524, 8.183198], [5.526841, 5.513679, 16.382078], [2.762, 2.762, 8.183198], [2.749744, 2.761893, 16.372025], [5.51464, 5.524549, 4.126592], [5.524, 5.524, 12.274797], [5.503017, 5.523929, 20.507157], [2.737613, 2.769155, 4.130865], [2.762, 2.762, 12.274797], [2.794762, 2.770791, 20.453556], [2.793691, 5.32399, 2.104397], [2.805162, 5.332529, 10.228997], [2.805397, 5.317098, 18.407773], [5.50328, 2.531952, 2.214395], [5.50533, 2.559614, 10.228997], [5.461271, 2.512866, 18.384226], [2.717316, 0.201994, 6.160782], [2.718838, 0.191471, 14.320596], [5.537165, 2.979293, 6.165224], [5.54267, 2.964386, 14.320596], [5.601458, 3.047022, 22.566763], [1.073695, 1.549485, 23.99763], [1.189627, 1.718241, 31.935273], [1.349195, 1.844055, 39.838508], [3.977327, 0.990114, 24.853365], [4.153557, 1.195503, 32.909432], [4.316134, 1.333819, 40.81587], [3.748906, 0.889252, 0.209855], [1.592038, 4.514129, 23.975948], [1.736651, 4.671462, 31.910662], [1.880923, 4.791445, 39.809166], [4.57416, 3.996904, 24.894768], [4.70058, 4.148725, 32.88482], [4.845373, 4.2861, 40.791603], [4.643982, 3.68185, 0.455789], [0.717066, 5.679927, 26.318351], [0.877355, 0.316878, 34.252532], [1.052285, 0.436284, 42.119068], [2.257641, 3.076176, 26.587771], [2.415883, 3.210238, 34.523423], [2.579604, 3.339712, 42.423065], [1.357318, 1.820046, 28.935292], [1.501924, 1.960379, 36.866602], [1.672076, 2.076761, 44.739824], [3.787183, 1.226621, 28.001327], [3.943849, 1.367108, 35.960734], [4.131161, 1.506096, 43.843942], [1.941678, 4.49431, 28.854818], [2.092842, 4.637043, 36.784361], [2.27864, 4.777039, 44.656315], [4.387707, 3.905204, 27.917336], [4.534767, 4.043773, 35.878494], [4.71357, 4.163191, 43.75675], [4.894219, 5.322823, 22.481327], [5.009232, 5.547115, 30.558043], [5.159336, 5.687273, 38.492564], [5.314619, 5.731529, 46.276765], [3.478926, 2.653601, 30.286051], [3.620808, 2.793913, 38.221672], [3.787622, 2.935745, 46.102103], [5.606792, 5.560062, 24.472632], [5.707104, 5.695483, 32.410047], [5.862546, 5.825117, 40.307232], [2.774573, 2.785927, 24.474836], [2.945104, 2.933483, 32.410047], [3.093969, 3.065003, 40.319547], [2.782548, 2.750977, 0.036989], [5.628404, 5.633233, 28.432388], [5.780345, 5.764076, 36.372548], [5.975615, 5.876676, 44.204382], [2.874651, 2.863591, 28.437266], [3.018345, 3.002076, 36.372548], [3.179528, 3.139949, 44.256079], [2.920742, 5.31069, 26.491455], [3.062679, 5.448024, 34.45513], [3.236455, 5.574335, 42.353686], [5.526134, 2.641573, 26.390743], [5.655333, 2.754382, 34.366028], [5.806849, 2.875962, 42.249861], [2.684511, 0.304403, 22.558044], [2.82158, 0.416462, 30.357262], [2.974012, 0.556128, 38.289965], [3.147673, 0.72587, 46.179318], [5.764385, 3.114084, 30.44452], [0.381358, 3.24977, 38.379067], [0.4949, 3.342516, 46.234186]]}}, "run_times": ["r²SCAN relaxation of a strained layer in the DFT code, 4 runs (20 atoms): 39 to 247 s each on 16 vCPUs (AMD EPYC, Intel Xeon).", "r²SCAN bands and permittivity of a strained layer in the DFT code, 2 runs (20 atoms): 127 to 134 s each on 16 vCPUs (AMD EPYC).", "r²SCAN, HSE06, dielectric-dependent hybrid and spin–orbit levels of a strained layer in the DFT code, 2 runs (20 atoms): 114 to 171 s each on 16 vCPUs (AMD EPYC).", "r²SCAN relaxation of the superlattice (120 atoms): 383 s on 16 vCPUs (AMD EPYC)."]}